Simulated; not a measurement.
{"property": "capture of carriers at a defect's level", "host": "zinc-blende ZnS", "formula": "ZnS", "space_group": "F-43m", "defect": "a vacancy of S", "symbol": "v_S", "level": "(-1/-2)", "series": ["Capture at the levels of v_S in zinc-blende ZnS", "Capture at the (-1/-2) level of v_S in zinc-blende ZnS, alone and with a neighbouring defect", "Capture at the (-1/-2) level of defects on a site of S in zinc-blende ZnS", "Capture at the (-1/-2) level of a vacancy on an anion's site, in several hosts"], "method": "Every value is calculated by DFT, and not measured, in our plane-wave PAW DFT code. Each is under its method's name: the screened hybrid HSE06; DD-r²SCAN, which is r²SCAN with a share of 1/ε∞ = 0.184 of unscreened exact exchange; the middle-range hybrid HISS; or plain r²SCAN, whose gap is too narrow. The cell has 216 sites, on r²SCAN's lattice, with one mean-value k-point and smooth cutoffs centred on 300 eV (HSE06 and HISS) and 360 eV (DD-r²SCAN and r²SCAN). Each charge's start came from a search of many sites, shapes and spins in r²SCAN and HSE06, on an earlier build. HSE06 relaxed those starts. To find two states that a downhill path joins, one charge's structure is then given the other charge and relaxed. Each method relaxed both states at those spins, and followed each along the line through the minima, with closed shells kept unpolarised. Lower electronic states were searched for at both minima's structures, and not at the other points. The points take a looser SCF tolerance than the default, which moved a test's energy by under 0.2 meV. Where the carrier leaves its orbital on the defect, the difference of the two curves is extended as a straight line. Levels have Kumagai and Oba's correction (Phys. Rev. B 89, 195205), and count from that method's own band edges. The ions beyond the cell are added, as a second vibration that a point charge displaces, to the relaxation energies, Huang–Rhys factors, light, barriers and cross-sections. Cross-sections follow Alkauskas, Yan and Van de Walle (Phys. Rev. B 90, 075202), on each method's anharmonic curves. All take HSE06's electron–phonon coupling with the bands within 26 meV of the edge, uncorrected for the cell's charge, and a point charge's Sommerfeld factor at HSE06's harmonic mean mass. That analysis is by our own code. There is no spin–orbit coupling, dispersion term, vibrational entropy or narrowing of the gap by vibrations.", "lab_check": {"result": "This kind missed most of the marks that were set before it was compared with measurements. Only its levels passed. The figures are HSE06's, mostly for Si, Ge and GaN, and no gate oxide or silicon nitride was checked.", "levels": "Passed in HSE06 and DD-r²SCAN, and missed in the other two. 55 of 57 were found, and missed by 0.13 eV on average (10% of the gap), and by up to 0.67. DD-r²SCAN's missed by 0.13, HISS's by 0.18 and r²SCAN's by 0.28. Differences within a host missed by 0.14 eV, which is 90% of their mean size, though those over 0.2 eV had the right sign in 93% of pairs. The only three in oxides (Ga₂O₃ and ZnO) were all about 0.4 eV too shallow (34 to 71% of their depth). HSE06's gaps of GaN and AlN are 8% too narrow, and the other hybrids' 5 to 16% too wide. Oxides' gaps may be further off.", "relaxation_energies": "Missed. 20 were too large by 0.17 eV on average (53% of the measured mean), as an offset and not a factor, and the other hybrids' were larger still. In GaN about 0.07 eV of that comes from how the measured ones are defined. Changes within a host were good to 28%, and those over 0.1 eV had the right sign in 96% of pairs. Ten phonon energies were 37% too low, largely as they leave out the ions beyond the cell.", "light": "Missed. All 16 energies were too low, by 0.45 eV on average (17%; DD-r²SCAN's missed by 12% and HISS's by 11%) and by up to 1.3 in ZnO, though changes over 0.2 eV within a host all had the right sign. Ten widths in GaN were within 11% on average, but their order was unreliable.", "cross_sections": "Missed badly. 30 of 44 got a value. The 16 that release under three times their relaxation energy were off by a median factor of 10, and by up to 10⁵. The other 14 were off by a median factor of about 6,000, and by up to 10¹⁰ or more, nearly all too low, as were all 7 at attractive centres.", "barriers": "Missed. The cross-sections' own had a value for only 11, which missed by 0.02 eV on average, or as much as their size. Of the 16 classical barriers on the curves, 8 were under 0.1 eV, and the rest were 0.12 to 2.3 eV. So a high barrier or a small cross-section here doesn't show that the real capture is slow."}, "known_error": "A random sample, of 69 levels of 25 defects, was repeated in HSE06 in a cell about twice as large, at one k-point. In gaps over 2 eV the levels moved by 0.3% of the gap on average, the relaxation energies by 1.5% of their mean and the barriers by 5% of theirs. In narrower gaps those were 1.3%, 7% and 27%, the last mostly in a few cases. Cross-sections typically moved under twofold, but at worst by over 10⁵ (in Ge). By the later, fuller set of those repeats, about one in nine distances between the minima, and one in seven Huang–Rhys factors, moved by 10% or more. Searching 26 crossings in all coordinates changed their barriers by about 20% of their mean, and lowered 5 by over 0.1 eV. In a small cell, VASP's HSE06 repeated 172 sums of the two relaxation energies to 0.3% of their mean in the wider gaps, and to 0.5% in the narrower. In one more it ended in another electronic state, and was 55% higher. A barrier that rests on an extended curve is rough. Searching 61 defects again, with three times the random moves, found a lower state at 7 of their 183 stable charges (4%).", "definitions": "Q is the mass-weighted distance along the straight line from the higher charge's minimum (x = 0) to the lower's (x = 1). A charge's relaxation energy is its energy at the other's structure above its own minimum. Its phonon energy is from the cell's curvature along Q about that minimum, and its Huang–Rhys factor counts the phonons in its relaxation. A barrier on the curves is the least classical energy at which the two states meet, with the carrier at its band's edge. Tunnelling or a crossing off the line can make a real activation energy far lower, and a repulsive centre's field adds to it. Marcus's is (released − λ)²/4λ, for the mean relaxation energy λ, where the two are within twofold. A capture is inverted if it releases more than the final charge's relaxation energy. Light's energies are vertical ones, between the level and that band's edge. They're given where they lie in the gap and both charges keep the carrier on the defect, and don't show that it glows. A width is at half height, for a Gaussian. It takes one vibration along the line for all those in the cell, and so is narrower than they would give wherever soft and stiff ones both take part. A cross-section is for direct capture by many phonons alone, into one final structure, and is the coefficient over √(3kT/m), with the density-of-states mass. It leaves out capture through excited or hydrogen-like states, other vibrations, Auger capture and light, so a real one can be far larger. The carrier is taken to be in its band, though many oxides trap holes by themselves. A host's atom between the sites, with an empty site beside it, has sometimes just swung aside by about 1 Å, with its bonds whole. A small v is a vacancy.", "band_gap_eV": {"HSE06": 3.38, "DD-r²SCAN": 3.94, "HISS": 3.92, "r²SCAN": 2.71}, "level_above_valence_band_eV": {"HSE06": 3.14, "DD-r²SCAN": 3.37, "HISS": 3.47, "r²SCAN": 2.55}, "distance_between_the_minima_u½Å": {"HSE06": 3.61, "DD-r²SCAN": 3.7, "HISS": 3.83, "r²SCAN": 3.52}, "longest_move_of_an_atom_Å": {"HSE06": 0.2, "DD-r²SCAN": 0.21, "HISS": 0.22, "r²SCAN": 0.21}, "part_of_each_relaxation_energy_from_ions_beyond_the_cell_eV": 0.08, "states": [{"charge": -1, "net_spin_μB": 1, "structure_in_HSE06": "A 4-fold site of S is empty. Of the host's other atoms, these have drawn together: Zn–Zn from 3.81 to 2.71 Å and Zn–Zn from 3.81 to 2.71 Å.", "relaxation_energy_eV": {"HSE06": 0.56, "DD-r²SCAN": 0.59, "HISS": 0.63, "r²SCAN": 0.51}, "phonon_energy_meV": {"HSE06": 17, "DD-r²SCAN": 17, "HISS": 17, "r²SCAN": 16}, "Huang_Rhys_factor": {"HSE06": 30.0, "DD-r²SCAN": 32.0, "HISS": 34.0, "r²SCAN": 28.0}}, {"charge": -2, "net_spin_μB": 0, "structure_in_HSE06": "A 4-fold site of S is empty. Of the host's other atoms, these have drawn together: Zn–Zn from 3.81 to 2.44 Å and Zn–Zn from 3.81 to 2.44 Å.", "relaxation_energy_eV": {"HSE06": 0.59, "DD-r²SCAN": 0.63, "HISS": 0.67, "r²SCAN": 0.54}, "phonon_energy_meV": {"HSE06": 20, "DD-r²SCAN": 20, "HISS": 20, "r²SCAN": 20}, "Huang_Rhys_factor": {"HSE06": 27.0, "DD-r²SCAN": 29.0, "HISS": 31.0, "r²SCAN": 25.0}}], "electron_capture": {"reaction": "v_S(-1) + e⁻ → v_S(-2)", "centre": "repulsive", "energy_released_eV": {"HSE06": 0.24, "DD-r²SCAN": 0.56, "HISS": 0.45, "r²SCAN": 0.16}, "barrier_on_the_curves_eV": {"HSE06": 0.05, "DD-r²SCAN": 0.0, "HISS": 0.02, "r²SCAN": 0.07}, "Marcus's_barrier_eV": {"HSE06": 0.05, "DD-r²SCAN": 0.0, "HISS": 0.02, "r²SCAN": 0.06}, "absorbed_light_that_frees_the_carrier_eV": {"HSE06": 0.8, "DD-r²SCAN": 1.15, "HISS": 1.08, "r²SCAN": 0.67}, "doubts_on_the_cross_section": "The coupling along the line is very weak, as it is where symmetry forbids it, so other vibrations, or a band just past the edge, may carry the capture.", "direct_multiphonon_cross_section_at_300_K_cm²": {"HSE06": 1.4e-20, "DD-r²SCAN": 1.8e-19, "HISS": 7.3e-20, "r²SCAN": 6.9e-21}, "its_range_among_the_hybrids_in_decades": 1.1, "in_HSE06": {"coupling_eV_per_u½Å": 0.0005, "coupling_taken_at": "v_S(-2)", "Sommerfeld_factor_at_300_K": 0.021, "coefficient_at_300_K_cm³_per_s": 3.8e-13, "cross_section_cm²": {"150 K": 1.4e-21, "450 K": 3.5e-20}, "its_activation_energy_near_300_K_eV": 0.07}}, "hole_capture": {"reaction": "v_S(-2) + h⁺ → v_S(-1)", "centre": "attractive", "energy_released_eV": {"HSE06": 3.14, "DD-r²SCAN": 3.37, "HISS": 3.47, "r²SCAN": 2.55}, "barrier_on_the_curves_eV": {"HSE06": "over 2.5", "DD-r²SCAN": "over 2.5", "HISS": "over 2.5", "r²SCAN": "over 2.5"}, "Marcus's_barrier_eV": {"HSE06": "over 2.5", "DD-r²SCAN": "over 2.5", "HISS": "over 2.5", "r²SCAN": 1.95}, "emitted_light_eV": {"HSE06": 2.58, "DD-r²SCAN": 2.79, "HISS": 2.84, "r²SCAN": 2.04}, "its_width_at_0_K_eV": {"HSE06": 0.25, "DD-r²SCAN": 0.26, "HISS": 0.27, "r²SCAN": 0.24}, "doubts_on_the_cross_section": "In HSE06 the capture releases over three times its relaxation energy, where one vibration gives far too little, and other routes usually take over. An attractive centre often captures much faster through its hydrogen-like states.", "direct_multiphonon_cross_section_at_300_K_cm²": {"HSE06": "under 1e-24", "DD-r²SCAN": "under 1e-24", "HISS": "under 1e-24", "r²SCAN": "under 1e-24"}, "in_HSE06": {"coupling_eV_per_u½Å": 0.0031, "coupling_taken_at": "v_S(-1)", "Sommerfeld_factor_at_300_K": 24.0}}, "agreement_between_methods": {"the_level_lies": {"in the gap's upper half": "HSE06, DD-r²SCAN, HISS and r²SCAN"}, "the_lower_barrier_on_the_curves_is": {"the electron's": "HSE06, DD-r²SCAN, HISS and r²SCAN"}, "the_electron's_capture_is": {"not inverted": "HSE06, DD-r²SCAN, HISS and r²SCAN"}, "the_hole's_capture_is": {"inverted": "HSE06, DD-r²SCAN, HISS and r²SCAN"}, "range_of_λ_among_the_hybrids_as_percent_of_its_mean": 13}, "atoms_in_HSE06": {"orbital_that_takes_the_carrier": "By Löwdin's projections at x = 0.5 and one k-point, which can make like atoms differ, it has 17% on Zn4 (mostly s), 16% on Zn3 (mostly s), 16% on Zn2 (mostly s) and 16% on Zn1 (mostly s), and 2% on the half of the atoms that is furthest from the defect.", "bonds_and_near_distances_that_change_most_Å_from_-1_to_-2": ["Zn1–Zn4 2.714 → 2.444", "Zn3–Zn2 2.713 → 2.445", "S1–Zn1 2.542 → 2.711", "Zn3–S3 2.539 → 2.697", "S2–Zn2 2.540 → 2.695", "S4–Zn4 2.536 → 2.683", "Zn2–Zn4 3.215 → 3.334", "Zn1–Zn2 3.194 → 3.313", "Zn3–Zn4 3.215 → 3.334"], "shortest_distances_between_a_vacancy's_neighbours_Å": ["Zn–Zn 2.71 → 2.44 (3.81 in the perfect crystal)", "Zn–Zn 2.71 → 2.44 (3.81 in the perfect crystal)", "Zn–Zn 3.19 → 3.31 (3.81 in the perfect crystal)", "Zn–Zn 3.20 → 3.31 (3.81 in the perfect crystal)", "Zn–Zn 3.21 → 3.33 (3.81 in the perfect crystal)", "Zn–Zn 3.22 → 3.33 (3.81 in the perfect crystal)"], "columns": "atom | place at x = 0, in Å from the defect's middle | move to x = 1, in Å | moments at x = 0 and 1, in μB | Bader charges likewise", "nearest_atoms": ["Zn1 | -0.95 -0.95 -1.28 | 0.10 0.10 -0.14 | 0.15 0.00 | 0.64 0.54", "Zn2 | -0.96 0.95 1.28 | 0.09 -0.10 0.14 | 0.15 0.00 | 0.64 0.55", "Zn3 | 0.96 -0.96 1.28 | -0.10 0.09 0.14 | 0.15 0.00 | 0.64 0.54", "Zn4 | 0.96 0.96 -1.29 | -0.09 -0.09 -0.13 | 0.15 0.00 | 0.64 0.55", "S1 | -2.54 -2.54 -0.07 | 0.01 0.02 -0.01 | 0.00 0.00 | -0.99 -0.99", "S2 | -2.54 2.54 0.07 | 0.02 -0.02 0.01 | 0.00 0.00 | -0.99 -0.99", "S3 | 2.54 -2.54 0.07 | -0.02 0.02 0.01 | 0.00 0.00 | -0.99 -0.99", "S4 | 2.54 2.54 -0.07 | -0.02 -0.02 -0.01 | 0.00 0.00 | -0.99 -0.99"]}, "curves_in_HSE06": {"columns": "x | Q in u½Å | the cell's energy in eV above its own minimum, of v_S(-1) | of v_S(-2). Brackets mark a point that the curve leaves out, as one charge's electrons are changing their state there or before it, and a dash one that wasn't obtained.", "points": ["-3.23 | -11.66 | (3.578) | –", "-2.00 | -7.21 | (1.133) | –", "-1.21 | -4.37 | 0.574 | (1.582)", "-0.56 | -2.03 | 0.131 | (1.053)", "0.00 | 0.00 | 0.000 | 0.501", "0.25 | 0.90 | 0.028 | 0.297", "0.50 | 1.81 | 0.112 | 0.139", "0.75 | 2.71 | 0.259 | 0.036", "1.00 | 3.61 | 0.472 | 0.000", "1.50 | 5.41 | 1.129 | 0.168", "1.92 | 6.94 | 1.992 | 0.638", "2.31 | 8.36 | 3.132 | 1.444", "2.69 | 9.71 | 4.623 | 2.654"]}, "host_crystal": {"primitive_cell_Å": ["2.6951 -2.6951 0.0000", "-2.6951 0.0000 -2.6951", "2.6951 2.6951 0.0000"], "supercell_matrix": [[-3, 0, 3], [-3, 0, -3], [-3, -6, -3]], "nearest_image_Å": 16.2, "means_over_directions_in_r²SCAN": {"optical_permittivity": 5.43, "static_permittivity": 8.53, "mean_longitudinal_optical_phonon_meV": 42}, "masses_of_one_band_and_valley_in_HSE06": {"electron": {"density_of_states": 0.2, "harmonic_mean": 0.2}, "hole": {"density_of_states": 1.0, "harmonic_mean": 0.39}}}, "run_times": ["HSE06 relaxation and search for lower electronic states in our DFT code, 3 runs (215 atoms): 23 to 32 s each on one H100.", "HSE06 in our DFT code: both charges' relaxations, the points of both curves, and the searches for lower electronic states (215 atoms): 197 s on one H100.", "HSE06 relaxation of the perfect supercell, and band edges in the primitive cell, in our DFT code (216 atoms): 21 s on one H200.", "HSE06 electron–phonon couplings with the band edges in our DFT code (215 atoms): 175 s on one H100.", "DD-r²SCAN in our DFT code: both charges' relaxations, the points of both curves, and the searches for lower electronic states (215 atoms): 308 s on one H100.", "DD-r²SCAN relaxation of the perfect supercell, and band edges in the primitive cell, in our DFT code (216 atoms): 14 s on one H200.", "HISS in our DFT code: both charges' relaxations, the points of both curves, and the searches for lower electronic states (215 atoms): 250 s on one H100.", "HISS relaxation of the perfect supercell, and band edges in the primitive cell, in our DFT code (216 atoms): 30 s on one H200.", "r²SCAN in our DFT code: both charges' relaxations, the points of both curves, and the searches for lower electronic states (215 atoms): 1,802 s on 32 vCPUs (Intel Xeon).", "r²SCAN relaxation of the perfect supercell, and band edges in the primitive cell, in our DFT code (216 atoms): 44 s on 32 vCPUs (Intel Xeon)."]}